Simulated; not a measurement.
{"material": "amorphous SiO₂/largely crystalline HfO₂ with an oxide layer of 75% Lu and 25% Ge", "family": "dipole layers between amorphous silica and largely crystalline hafnia", "design": {"dopant": "Ge", "codopant": "Lu", "share": 75}, "added_cations_1e14_per_cm2": {"Ge": 1.81, "Lu": 5.44}, "method": "Learned potentials made this structure. NEP89 quenched the two films, and PET-MAD relaxed them, and then, with every mass set to 25 u, melted the middle of the stack at 5000 K, held it at 3200 K for 4.5 ps, cooled it to 1400 K in 9 ps and then to 100 K, and relaxed it. r²SCAN at 500 eV (PAW, Γ point, dipole correction) then relaxed it for up to 12 steps, towards 0.12 eV/Å. Atoms tagged 0 stayed where the potentials put them, and those tagged 2 moved as one body. The undoped stacks' and crystalline oxides' values were calculated beforehand in the DFT code, with the same PAW files. A threshold shift is the vacuum step of a blank, which is the same stack with a layer of HfO₂, less this stack's.", "check_against_measurements": "This method missed its check: for six elements, differences between mean shifts were 0.32 V off, where 0.25 was allowed and predicting no change gives 0.44. That supports a large change's direction, and not its size. The other quantities are unchecked. No measured shift was compared for Ge. No measured shift was compared for Lu.", "limits": "There is no silicon channel, gate metal or fixed charge, and the layer was put at the interface by hand. The potentials have no explicit long-range electrostatics. PET-MAD's energies favour large dipoles more than r²SCAN's do, so it probably exaggerates differences between layers. The slab's free faces can set its gap. The melt's height is fixed by an assumed volume for each oxide, which the added thickness mostly repeats.", "note": "This is one small glass. Its step scatters from glass to glass by 0.6 to 1.2 V, depending on the layer, so only the mean of many is a prediction. A state's shares are as the DFT code divides it among the atoms, and another division would give other shares.", "zero_of_the_shifts": "The blank only adds HfO₂ to HfO₂, which should shift nothing, yet its vacuum step lies 0.26 ± 0.05 V from that of the stack with no layer, for an unknown cause. So the zero of these shifts is unsure by about that much, and those from the blank were mostly more negative than the measured ones. This layer's mean shift is negative from the blank and positive from the stack with no layer, so the calculation doesn't show which way it moves a threshold.", "threshold_shift_of_all_cells_V": {"mean": -0.256, "standard_error": 0.082, "cells": 127, "mean_from_the_stack_with_no_layer": 0.015}, "r2SCAN": {"vacuum_step_hafnia_less_silica_eV": -3.209, "slab_gap_eV": 2.563, "highest_filled_state_shares": {"Si": 0.03, "O": 0.9, "Hf": 0.0, "Lu": 0.07, "Ge": 0.0}, "lowest_empty_state_shares": {"Si": 0.0, "O": 0.42, "Hf": 0.57, "Lu": 0.01, "Ge": 0.0}, "threshold_shift_V": 1.805, "largest_force_left_eV_per_angstrom": 0.109, "dopants": {"Ge": {"effective_coordination_number": 3.94, "oxygen_bond_angstrom": 1.75, "share_of_its_oxygens_on_Si": 0.12, "share_of_its_oxygens_on_Hf": 0.88}, "Lu": {"effective_coordination_number": 4.48, "oxygen_bond_angstrom": 2.162, "share_of_its_oxygens_on_Si": 0.5, "share_of_its_oxygens_on_Hf": 0.5}}, "Si_O_Si_bridges": 42, "oxygens_on_one_Si": 12, "O_O_bonds": 0}, "structure_from_the_learned_potentials": {"cell_angstrom": [10.5, 10.5, 29.0], "elements": "Si O Si O O Si Si O Si O O O O Si O Si O O O O Si O Si O O Si Si Si O O O O Si O O Si O O O Si O O O Si O Si O O O O O O O Si Si O O O O O O O Si Si Si O Si O O Si O O O Hf O O O Hf Hf O Hf O O O O O O O O O O Hf O O O Hf O O O Hf O O O O O Hf O O O Hf O Hf O Hf Hf O Hf O O O O O Hf Hf O Hf Hf O O O Hf O Hf Hf O O Hf O O O Hf O Hf Hf O O O Lu Ge Lu O O O Ge O Lu Lu O O O Lu O O Lu O", "tags": "000011000110111111111010000111101010110101001101010011001110000000001100122111212212122122211111112122112221221221221211122211112212211221222111111111111111111111111", "positions_angstrom": [[4.75, 7.036, 8.626], [2.42, 5.132, 5.88], [0.911, 1.338, 6.145], [9.968, 1.146, 5.376], [5.831, 0.516, 11.859], [7.217, 5.519, 9.27], [4.015, 5.354, 6.258], [6.361, 6.863, 8.836], [9.177, 10.267, 5.809], [9.974, 7.875, 9.495], [5.108, 4.298, 13.103], [8.077, 5.046, 7.978], [5.692, 2.196, 14.416], [4.375, 0.486, 11.127], [6.177, 4.593, 10.02], [9.255, 7.166, 10.751], [3.191, 4.518, 10.265], [7.556, 3.993, 14.322], [4.571, 0.928, 9.554], [2.01, 8.702, 9.671], [1.867, 4.719, 9.423], [4.184, 5.686, 7.866], [3.022, 8.249, 10.863], [8.884, 2.545, 8.091], [4.571, 6.675, 5.469], [6.017, 2.934, 6.233], [1.333, 4.062, 6.473], [7.159, 1.316, 11.363], [1.076, 8.748, 17.665], [8.531, 0.705, 11.935], [4.018, 9.438, 11.177], [9.097, 10.41, 7.449], [0.479, 4.991, 12.006], [2.568, 8.235, 5.489], [3.228, 1.253, 11.969], [8.727, 3.839, 7.117], [0.197, 9.586, 11.689], [7.094, 1.26, 9.721], [7.56, 3.459, 6.028], [9.005, 4.72, 14.102], [10.188, 4.301, 6.48], [6.995, 2.761, 12.078], [1.618, 2.688, 5.639], [0.97, 7.788, 8.841], [1.524, 6.268, 8.97], [10.081, 0.517, 11.432], [4.386, 8.223, 7.565], [1.834, 10.302, 13.889], [6.209, 0.022, 7.484], [9.948, 0.826, 9.856], [0.701, 8.116, 7.307], [10.209, 9.089, 5.288], [0.697, 4.337, 10.541], [1.973, 1.22, 13.039], [6.171, 10.5, 5.854], [0.667, 1.459, 7.744], [8.362, 5.919, 10.333], [2.195, 2.321, 14.186], [4.079, 7.171, 10.107], [5.818, 1.536, 5.393], [7.659, 10.104, 5.279], [1.819, 3.884, 7.995], [4.148, 8.184, 5.943], [5.887, 1.155, 8.594], [1.2, 8.951, 6.003], [4.926, 4.071, 5.84], [9.696, 1.158, 8.335], [5.078, 9.391, 5.353], [9.706, 4.254, 12.717], [6.318, 3.348, 13.426], [1.77, 10.483, 6.014], [5.759, 2.565, 7.803], [1.478, 7.708, 20.082], [4.296, 2.469, 23.297], [0.295, 9.473, 21.709], [9.555, 4.952, 19.607], [7.821, 1.585, 16.091], [5.192, 9.295, 16.68], [6.962, 7.719, 22.194], [2.653, 3.518, 17.047], [4.298, 5.968, 23.296], [3.152, 0.72, 23.719], [1.457, 3.947, 20.012], [5.595, 7.718, 23.666], [0.543, 6.017, 17.479], [0.298, 5.971, 21.708], [5.546, 9.472, 21.71], [5.729, 5.884, 18.18], [0.343, 4.219, 23.663], [8.072, 2.469, 21.905], [8.074, 5.97, 21.903], [2.301, 2.128, 18.466], [4.992, 0.731, 16.611], [8.444, 8.04, 11.812], [4.1, 2.508, 19.223], [4.166, 4.793, 17.259], [1.628, 5.161, 13.158], [8.987, 7.977, 16.864], [8.402, 4.22, 23.716], [7.665, 5.626, 18.909], [5.543, 2.47, 21.71], [3.154, 7.72, 23.718], [10.009, 4.03, 15.289], [7.135, 9.936, 17.521], [0.292, 2.468, 21.706], [9.547, 2.468, 23.293], [3.151, 4.22, 23.721], [2.409, 0.607, 17.307], [5.593, 4.218, 23.666], [9.55, 9.468, 23.297], [8.271, 2.523, 18.797], [9.547, 5.968, 23.294], [0.346, 0.72, 23.666], [9.941, 3.019, 19.821], [1.711, 4.22, 22.193], [2.824, 9.47, 21.906], [8.505, 9.78, 15.95], [5.546, 5.969, 21.709], [7.084, 7.446, 19.963], [0.2, 2.716, 17.999], [9.189, 9.583, 19.343], [8.404, 0.721, 23.721], [4.298, 9.47, 23.295], [6.961, 0.72, 22.195], [5.769, 3.224, 17.285], [0.582, 9.502, 19.497], [9.002, 3.075, 16.854], [6.687, 0.734, 20.083], [2.821, 2.47, 21.908], [2.825, 5.968, 21.906], [6.042, 2.501, 19.397], [5.594, 0.721, 23.668], [1.71, 0.719, 22.191], [1.142, 5.83, 19.35], [6.774, 4.259, 20.069], [8.073, 9.47, 21.913], [1.712, 7.719, 22.192], [5.133, 8.747, 18.658], [8.404, 7.717, 23.72], [0.345, 7.721, 23.664], [6.96, 4.219, 22.192], [1.335, 0.825, 19.946], [7.176, 9.435, 19.354], [1.7, 9.946, 15.862], [10.302, 0.09, 16.124], [2.445, 7.672, 12.244], [0.951, 7.904, 15.188], [4.746, 6.964, 19.681], [6.064, 1.944, 16.063], [7.239, 7.708, 13.551], [3.534, 5.534, 15.579], [0.599, 1.541, 12.208], [10.492, 6.552, 11.695], [0.146, 7.531, 16.713], [8.815, 6.313, 14.163], [3.504, 7.181, 14.071], [10.488, 8.236, 13.165], [8.175, 4.8, 17.229], [5.263, 7.029, 13.023], [3.144, 5.822, 18.743], [4.753, 5.287, 11.331], [3.533, 8.729, 15.695], [8.84, 9.158, 14.159], [1.787, 4.093, 14.996], [6.519, 8.771, 15.339]]}, "structure_after_r2SCAN": {"cell_angstrom": [10.5, 10.5, 29.0], "elements": "Si O Si O O Si Si O Si O O O O Si O Si O O O O Si O Si O O Si Si Si O O O O Si O O Si O O O Si O O O Si O Si O O O O O O O Si Si O O O O O O O Si Si Si O Si O O Si O O O Hf O O O Hf Hf O Hf O O O O O O O O O O Hf O O O Hf O O O Hf O O O O O Hf O O O Hf O Hf O Hf Hf O Hf O O O O O Hf Hf O Hf Hf O O O Hf O Hf Hf O O Hf O O O Hf O Hf Hf O O O Lu Ge Lu O O O Ge O Lu Lu O O O Lu O O Lu O", "tags": "000011000110111111111010000111101010110101001101010011001110000000001100122111212212122122211111112122112221221221221211122211112212211221222111111111111111111111111", "positions_angstrom": [[4.75, 7.036, 8.626], [2.42, 5.132, 5.88], [0.911, 1.338, 6.145], [9.968, 1.146, 5.376], [5.824, 0.525, 11.841], [7.201, 5.504, 9.248], [4.015, 5.354, 6.258], [6.361, 6.863, 8.836], [9.177, 10.267, 5.809], [9.968, 7.844, 9.472], [5.237, 4.265, 13.093], [8.077, 5.046, 7.978], [5.754, 2.05, 14.252], [4.373, 0.472, 11.104], [6.164, 4.568, 9.989], [9.264, 7.103, 10.708], [3.188, 4.529, 10.272], [7.663, 3.77, 14.298], [4.564, 0.924, 9.544], [2.021, 8.711, 9.649], [1.881, 4.713, 9.398], [4.184, 5.686, 7.866], [3.03, 8.244, 10.83], [8.884, 2.545, 8.091], [4.571, 6.675, 5.469], [6.017, 2.934, 6.233], [1.333, 4.062, 6.473], [7.178, 1.26, 11.315], [1.197, 8.561, 17.51], [8.519, 0.613, 11.937], [4.02, 9.424, 11.19], [9.097, 10.41, 7.449], [0.496, 4.917, 11.925], [2.568, 8.235, 5.489], [3.2, 1.229, 11.928], [8.727, 3.839, 7.117], [0.254, 9.608, 11.579], [7.112, 1.199, 9.691], [7.56, 3.459, 6.028], [9.06, 4.58, 14.032], [10.188, 4.301, 6.48], [7.077, 2.736, 11.969], [1.618, 2.688, 5.639], [0.97, 7.788, 8.841], [1.532, 6.271, 8.991], [10.071, 0.521, 11.415], [4.386, 8.223, 7.565], [1.826, 10.182, 13.787], [6.209, 0.022, 7.484], [9.935, 0.898, 9.87], [0.701, 8.116, 7.307], [10.209, 9.089, 5.288], [0.698, 4.263, 10.469], [1.965, 1.141, 13.0], [6.171, 10.5, 5.854], [0.667, 1.459, 7.744], [8.336, 5.875, 10.338], [2.227, 2.166, 14.216], [4.079, 7.16, 10.106], [5.818, 1.536, 5.393], [7.659, 10.104, 5.279], [1.819, 3.884, 7.995], [4.148, 8.184, 5.943], [5.887, 1.155, 8.594], [1.2, 8.951, 6.003], [4.926, 4.071, 5.84], [9.696, 1.158, 8.335], [5.078, 9.391, 5.353], [9.72, 4.18, 12.617], [6.408, 3.252, 13.337], [1.77, 10.483, 6.014], [5.759, 2.565, 7.803], [1.553, 7.52, 19.907], [4.403, 2.281, 23.117], [0.403, 9.285, 21.528], [9.687, 4.77, 19.422], [7.916, 1.361, 15.911], [5.284, 9.171, 16.566], [7.069, 7.531, 22.014], [2.775, 3.364, 16.899], [4.406, 5.78, 23.116], [3.26, 0.532, 23.538], [1.59, 3.759, 19.838], [5.702, 7.53, 23.486], [0.692, 5.831, 17.277], [0.405, 5.783, 21.528], [5.654, 9.284, 21.53], [5.869, 5.701, 18.006], [0.45, 4.031, 23.483], [8.179, 2.281, 21.725], [8.182, 5.782, 21.723], [2.44, 1.994, 18.333], [5.108, 0.605, 16.509], [8.518, 8.011, 11.782], [4.251, 2.419, 19.045], [4.297, 4.622, 17.082], [1.663, 5.056, 13.068], [9.103, 7.8, 16.789], [8.51, 4.032, 23.536], [7.81, 5.458, 18.693], [5.651, 2.282, 21.53], [3.262, 7.532, 23.538], [10.115, 3.888, 15.165], [7.229, 9.792, 17.421], [0.4, 2.28, 21.526], [9.655, 2.28, 23.113], [3.259, 4.032, 23.541], [2.534, 0.431, 17.236], [5.701, 4.03, 23.486], [9.658, 9.28, 23.116], [8.408, 2.29, 18.616], [9.654, 5.78, 23.113], [0.453, 0.532, 23.485], [10.06, 2.832, 19.628], [1.818, 4.032, 22.012], [2.932, 9.282, 21.726], [8.621, 9.652, 15.869], [5.654, 5.781, 21.529], [7.208, 7.258, 19.814], [0.338, 2.558, 17.824], [9.309, 9.394, 19.196], [8.512, 0.533, 23.541], [4.405, 9.282, 23.115], [7.068, 0.532, 22.015], [5.911, 3.073, 17.1], [0.699, 9.344, 19.311], [9.139, 2.827, 16.655], [6.8, 0.565, 19.926], [2.929, 2.282, 21.728], [2.932, 5.78, 21.726], [6.196, 2.33, 19.183], [5.702, 0.533, 23.488], [1.818, 0.531, 22.011], [1.278, 5.645, 19.148], [6.926, 4.076, 19.88], [8.18, 9.282, 21.732], [1.82, 7.531, 22.012], [5.246, 8.561, 18.53], [8.511, 7.529, 23.54], [0.452, 7.533, 23.484], [7.067, 4.031, 22.012], [1.442, 0.667, 19.804], [7.285, 9.254, 19.218], [1.787, 9.833, 15.762], [10.397, -0.004, 16.116], [2.426, 7.65, 12.202], [1.072, 7.778, 15.051], [4.878, 6.761, 19.511], [6.175, 1.786, 15.878], [7.313, 7.588, 13.476], [3.626, 5.437, 15.468], [0.562, 1.528, 12.258], [10.516, 6.482, 11.635], [0.254, 7.358, 16.546], [8.811, 6.154, 14.151], [3.536, 7.121, 13.994], [10.647, 8.222, 13.016], [8.308, 4.542, 17.08], [5.285, 6.986, 12.939], [3.274, 5.634, 18.584], [4.776, 5.266, 11.319], [3.611, 8.662, 15.588], [8.976, 9.007, 14.12], [1.855, 4.01, 14.903], [6.605, 8.67, 15.239]]}, "run_times": ["melt and quench of 2 cells with the learned potential PET-MAD, 64 runs (165 atoms): 2,014 to 6,081 s each on 4 vCPUs (AMD EPYC, Intel Xeon).", "r²SCAN relaxation, 128 runs (165 atoms): 111 to 1,196 s each on 16 vCPUs (AMD EPYC, Intel Xeon).", "HSE06 single point, 4 runs (165 atoms): 721 to 975 s each on 16 vCPUs (AMD EPYC, Intel Xeon)."]}